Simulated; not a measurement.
{"formula": "C22H28Cd2Cl2N4O6", "space_group": "P-1", "property": "band gap under pressure", "method": {"name": "r²SCAN+rVV10, from cells of slightly less and more volume with the shape and atoms relaxed, at 0 K", "program": "dft", "known_error": "In our tests of r²SCAN on nine mostly stiff crystals without moments, the gap's dE/d ln V was on average 1.0 eV from the measured one and its dE/dP 7 meV per GPa, though a soft crystal's error per GPa can be many times that."}, "notes": ["Its molecules, chains or layers are only weakly bound to one another, so the modulus, and any slope per GPa, is rough.", "The remaining notes are on the crystal's structure and ground state.", "The gap in r²SCAN+rVV10 is typically 20 to 30% too narrow, by our tests."], "values": {"gap_slope_with_pressure_meV_per_GPa": null, "gap_slope_with_log_volume_eV": null, "least_direct_gap_slope_with_log_volume_eV": 1.27, "hydrostatic_bulk_modulus_GPa": 11.9}, "structure": {"cell": {"a": 7.177, "b": 9.408, "c": 10.245, "alpha": 98.9, "beta": 98.25, "gamma": 90.66}, "sites": [["N", "2i", 0.0175, 0.1849, 0.3071], ["N", "2i", 0.1966, 0.2566, 0.5023], ["H", "2i", 0.0556, 0.6429, 0.1957], ["H", "2i", 0.0545, 0.9215, 0.3689], ["H", "2i", 0.0687, 0.6116, 0.8697], ["H", "2i", 0.2123, 0.9789, 0.519], ["H", "2i", 0.2531, 0.7214, 0.4109], ["H", "2i", 0.251, 0.2458, 0.5988], ["H", "2i", 0.334, 0.5521, 0.5735], ["H", "2i", 0.3829, 0.8154, 0.6358], ["H", "2i", 0.36, 0.4323, 0.8526], ["H", "2i", 0.4181, 0.2695, 0.2898], ["H", "2i", 0.4404, 0.6263, 0.0482], ["H", "2i", 0.5418, 0.3465, 0.7749], ["H", "2i", 0.4304, 0.0781, 0.259], ["H", "2i", 0.4849, 0.8188, 0.9165], ["Cd", "2i", 0.1459, 0.963, 0.8677], ["C", "2i", 0.0167, 0.4248, 0.2262], ["C", "2i", 0.0627, 0.33, 0.3166], ["C", "2i", 0.0865, 0.5656, 0.2634], ["C", "2i", 0.0816, 0.0022, 0.4586], ["C", "2i", 0.0997, 0.146, 0.4198], ["C", "2i", 0.1758, 0.3768, 0.4406], ["C", "2i", 0.2002, 0.6106, 0.3868], ["C", "2i", 0.247, 0.5173, 0.4781], ["C", "2i", 0.359, 0.2069, 0.8495], ["C", "2i", 0.4635, 0.3481, 0.8586], ["C", "2i", 0.4878, 0.8202, 0.7248], ["O", "2i", 0.2711, 0.1475, 0.7389], ["O", "2i", 0.3552, 0.1512, 0.9545], ["O", "2i", 0.3897, 0.8081, 0.8344], ["Cl", "2i", 0.1417, 0.8746, 0.0927]], "relaxed_in": "r²SCAN+rVV10", "starting_structure": "a measured one from the Crystallography Open Database"}, "ground_state": {"method": "r²SCAN+rVV10", "program": "dft", "energy_above_hull_meV_per_atom": 135, "band_gap_eV": 3.89, "magnetic_order": "none"}, "notes_on_the_results": {"notes": ["With 2% less and more volume (steps of 0.02 in ln V), and the shape and atoms relaxed, the pressure changes by +0.26 and −0.22 GPa, which is a bulk modulus of 11.9 GPa. Each 1% of volume changes a by 0.56%, b by 0.31% and c by 0.14%, and the angles too.", "The r²SCAN+rVV10 gap changes by −22 meV when squeezed and by +13 meV when stretched. Those make no single slope, as the top of the valence bands moves to another k-point when squeezed. The squeezed side alone gives a dE/d ln V of 1.11 eV and the stretched side 0.66, and neither counts as a result.", "The least direct gap changes by −25 meV when squeezed and by +26 meV when stretched, so its dE/d ln V is 1.27 eV and its dE/dP is −106.6 meV per GPa.", "The remaining notes are on the crystal's structure and ground state.", "Its volume ends 6% smaller than in the measured structure from which it began. The calculation leaves out thermal and zero-point expansion."]}, "run_times": {"this_property": ["r²SCAN+rVV10 relaxation in a fixed cell, 11 runs (64 atoms, 64 k-points): from 40 s (1 step) to 3.1 min (13 steps) on 16 vCPUs (AMD EPYC), summing to 22 min.", "r²SCAN+rVV10 single point with band energies, 3 runs (64 atoms, 18 k-points): from 24 s to 28 s (both of those: bands at 65 k-points) on 16 vCPUs (AMD EPYC), summing to 79 s.", "Together these used 6.1 vCPU-hours."]}}